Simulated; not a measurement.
{"formula": "HfNiSb", "space_group": "P-6m2", "property": "electric field gradients and quadrupole couplings", "method": {"name": "r²SCAN", "program": "our DFT code", "known_error": "In our tests on 74 crystals, 83 quadrupole couplings of various elements lay typically 10% from the measured ones, and within 25% four times in five, though small ones can be far off."}, "notes": ["The gradients are for atoms at rest. Vzz is the tensor's principal value of largest size. A coupling is the size of eQVzz/h, for the isotope's tabulated quadrupole moment Q (Stone, IAEA, INDC(NDS)-0833, 2021).", "Spin–orbit coupling is left out, which can move the gradients at and beside Hf and Sb. In our tests it moved some heavy elements' by next to nothing, and Bi's in Bi₂Se₃ by over half.", "The gradient at Ni is less sure than the known error says. In our repeats of gradients over 0.3 × 10²¹ V/m² that passed our other checks, our DFT code's and VASP's sizes differed by over a quarter at 17 of 48 sites of Ni and 12 of 44 of Ir, against 4% of all others."], "caution": "Some of these results are doubtful; see the notes after them.", "structure": {"cell": {"a": 4.141, "c": 3.674}, "sites": [["Hf", "1a", 0, 0, 0], ["Ni", "1d", "1/3", "2/3", 0.5], ["Sb", "1f", "2/3", "1/3", 0.5]], "relaxed_in": "r²SCAN", "starting_structure": "a guess, made by putting other elements into a known structure and scaling its cell"}, "values": {"sites": {"Hf": {"Vzz_1e21_V_per_m2": -3.54, "asymmetry": 0.0, "isotope": "177Hf", "quadrupole_coupling_size_MHz": 288, "highest_NQR_line_MHz": 61.8}, "Ni": {"Vzz_1e21_V_per_m2": -3.28, "asymmetry": 0.0, "isotope": "61Ni", "quadrupole_coupling_size_MHz": 12.9, "highest_NQR_line_MHz": 6.43}, "Sb": {"Vzz_1e21_V_per_m2": 0.27, "asymmetry": 0.0, "Vzz_axis": "along c", "isotope": "121Sb", "quadrupole_coupling_size_MHz": 3.56, "highest_NQR_line_MHz": 1.07}}}, "ground_state": {"method": "r²SCAN", "program": "our DFT code", "energy_above_hull_meV_per_atom": 217, "magnetic_order": "none"}, "notes_on_the_results": {"notes": ["At Sb, a coarser mesh of k-points changes the gradient by 8%.", "By Löwdin's projections, Sb's p orbital along the axis of Vzz holds 1.29 electrons, and the two across it 1.25 each on average. These counts move charge from anions to cations, so they compare only between sites with like neighbours, and to about 0.03 electron. In our tests an imbalance of under 0.2 electron followed the gradient poorly.", "At Hf and Ni, a coarser mesh of k-points may change the gradient by up to a quarter, or by 0.04 × 10²¹ V/m² where it is small.", "The remaining notes are on the crystal's structure and ground state.", "Another structure of this formula, one from the Materials Project in space group Pnma, lies 108 meV per atom below the crystal."]}, "run_times": {"this_property": ["Our DFT code, r²SCAN single point with electric field gradients (3 atoms, 21,870 k-points): 24 s on 16 vCPUs (AMD EPYC).", "Our DFT code, r²SCAN single point with electric field gradients (3 atoms, 8,800 k-points): 41 s on 4 vCPUs (AMD EPYC).", "Our DFT code, r²SCAN single point (3 atoms, 4,608 k-points): 28 s on 4 vCPUs (AMD EPYC).", "Together these used 11 vCPU-minutes."]}}